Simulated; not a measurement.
{"formula": "NdNbO4", "space_group": "C2/c", "property": "dielectric response", "method": {"name": "r²SCAN perturbation theory, at 0 K", "program": "our DFT code", "known_error": "In our tests against measurements, in r²SCAN, electronic permittivities under 5, in transition metals' compounds, were typically 10% off (4 crystals), and static ones from 20 to 40 were 16% off (20, mostly measured at room temperature); in oxides with 4f in the core, three electronic ones were within 7% and four static ones under 30 were 1 to 22% off."}, "notes": ["The indices and the reflectance, at normal incidence, hold well below the gap and above the vibrations, and the polarisability is by Clausius and Mossotti's relation. A single permittivity is a mean over directions, and the single index and the reflectance follow from the mean electronic permittivity. The principal indices are listed lowest first, and the birefringence is their spread.", "Tensors have x along a and y in the plane of a and b, and a Born tensor is that of the atom at its site's listed position, with a row for each direction of the field. An element's sites are numbered in the structure's order.", "The listed frequencies are harmonic, at Γ and transverse, with each degenerate set given once. Stability away from Γ wasn't calculated.", "The remaining notes are on the crystal's structure and ground state.", "Nd is calculated as trivalent, with its 4f electrons held in the core, so their moment and levels are left out. Its PAW file is pslibrary's, regenerated with an added f projector that was set by agreement with VASP.", "The gap in r²SCAN is usually too narrow, but the 4f levels that are left out, above all Pr's and Tb's, can really lie inside a wide gap, and make the real one narrower still."], "values": {"static_permittivity": 20.6, "electronic_permittivity": 4.4, "ionic_permittivity": 16.2, "refractive_index": 2.1, "principal_refractive_indices": [2.052, 2.086, 2.154], "birefringence": 0.102, "reflectance_below_the_gap": 0.126, "electronic_polarisability_Å3_per_formula_unit": 10.2, "static_permittivity_tensor": [[28.8, 0, -9.5], [0, 12.4, 0], [-9.5, 0, 20.7]], "electronic_permittivity_tensor": [[4.52, 0, -0.14], [0, 4.21, 0], [-0.14, 0, 4.47]], "born_charges_e": [{"site": "Nd", "mean": 4.41, "tensor": [[4.62, 0, -0.06], [0, 4.11, 0], [0.4, 0, 4.5]]}, {"site": "Nb", "mean": 5.3, "tensor": [[5.48, 0, -0.42], [0, 5.02, 0], [-0.95, 0, 5.41]]}, {"site": "O1", "mean": -2.41, "tensor": [[-3.32, 1.02, 0.38], [0.95, -2.45, -0.56], [0.42, -0.5, -1.46]]}, {"site": "O2", "mean": -2.45, "tensor": [[-1.73, -0.05, -0.14], [-0.14, -2.11, -0.7], [-0.15, -0.73, -3.49]]}], "infrared_active_frequencies_cm-1": [108, 163, 167, 187, 208, 228, 268, 333, 362, 436, 512, 603, 635, 661, 794], "permittivity_that_each_adds": [8.02, 0.22, 1.47, 0.61, 0.74, 1.52, 0.01, 0.51, 0.5, 0.4, 0.03, 0.95, 0.5, 0.73, 0.03], "other_optical_frequencies_cm-1": [110, 118, 128, 172, 180, 204, 233, 303, 326, 336, 351, 405, 416, 434, 648, 680, 687, 810], "highest_polar_longitudinal_frequency_cm-1": 837}, "measured": ["Measured: static permittivity 19.6 (ceramic, microwave frequency).", "Measured: static permittivity 19.6 (ceramic, at microwave frequency)."], "structure": {"cell": {"a": 7.303, "b": 11.363, "c": 5.197, "beta": 131.76}, "sites": [["Nd", "4e", 0, 0.1284, 0.25], ["Nb", "4e", 0, 0.608, 0.25], ["O", "8f", 0.1527, 0.2928, 0.6598], ["O", "8f", 0.2421, 0.4665, 0.1852]], "relaxed_in": "r²SCAN", "starting_structure": "a measured one from the Crystallography Open Database"}, "ground_state": {"method": "r²SCAN", "program": "our DFT code", "energy_above_hull_meV_per_atom": 0, "magnetic_order_without_4f_moments": "none"}, "notes_on_the_results": {"notes": ["Of the 16.2 that the ions add to the mean permittivity, 8.02 comes from the vibration at 108 cm⁻¹ (kinetic energy 86% O and 10% Nb), 1.52 from that at 228 cm⁻¹ (90% O) and 1.47 from that at 167 cm⁻¹ (84% O and 16% Nd). The polar vibrations' mean frequency, weighted by what each adds and taken over inverse squares, is 139 cm⁻¹.", "The lowest optical vibration's kinetic energy is 86% O and 10% Nb, and the highest one's 96% O.", "The structure's symmetry forbids piezoelectricity."]}, "run_times": {"this_property": ["Our DFT code, r²SCAN DFPT Γ-point phonons, permittivity and Born charges with their ground state (12 atoms, 60 k-points): 3.5 min on 16 vCPUs (AMD EPYC)."]}}